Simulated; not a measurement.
{"formula": "MnNiSb", "space_group": "F-43m", "property": "Raman spectrum", "method": {"name": "harmonic modes at Γ, from force constants by displacements in r²SCAN", "program": "The DFT code, with our own scripts for the modes and their symmetries", "known_error": "In our tests on 8 metals, half of 23 measured Raman lines were met within 2.1%, but three were 13 to 15% off."}, "notes": ["Only a few kinds of bond are examined in naming a mode's motion, so it may also stretch others.", "The lines' areas aren't calculated.", "Scattering by magnons is left out.", "The k-points can move a metal's low modes far: in our tests a denser mesh raised one by half in one metal, and made a large imaginary one real in another.", "The values leave out spin–orbit coupling.", "The remaining notes are on the crystal's structure and ground state.", "r²SCAN can give a metal moments that are too large, or that the real one lacks, and can choose the wrong order.", "r²SCAN's large moments on Mn made several metals' volumes over 5% too large in our tests."], "caution": "Some of these results are doubtful; see the notes after them.", "values": {"lines_allowed_by_symmetry": 2, "strongest_line_cm-1": null, "strongest_line_percent_of_area": null, "strongest_line_efficiency_1e-9_per_cm_per_sr": null, "total_efficiency_1e-9_per_cm_per_sr": null, "lines": [{"frequency_cm-1": 180, "symmetry": "T2", "kinetic_energy_and_motion": "Mn 65%, Sb 34%"}, {"frequency_cm-1": 231, "symmetry": "T2", "kinetic_energy_and_motion": "Ni 75%; stretches Ni–Sb"}], "optical_modes_by_where_symmetry_allows_them": {"Raman and infrared": "2T2"}}, "structure": {"cell": {"a": 5.89}, "sites": [["Mn", "4a", 0, 0, 0], ["Ni", "4c", 0.25, 0.25, 0.25], ["Sb", "4b", 0.5, 0.5, 0.5]], "relaxed_in": "r²SCAN", "starting_structure": "a measured one from the Crystallography Open Database"}, "ground_state": {"method": "r²SCAN", "program": "dft", "energy_above_hull_meV_per_atom": 0, "magnetic_order": "ferromagnetic"}, "notes_on_the_results": {"notes": ["In r²SCAN the crystal has no gap, so any laser would be in resonance.", "A separate calculation of its harmonic spectrum, by frozen waves, found no imaginary mode at its own wavevectors.", "The remaining notes are on the crystal's structure and ground state.", "Learned potentials relaxed some other structures of this formula and put them higher, and DFT didn't calculate them, so one may still be lower."]}, "run_times": {"this_property": ["r²SCAN finite-difference Γ-point phonons with their ground state (3 atoms, 16×16×16 k-mesh, spin-polarised): 1.8 min on 16 vCPUs (AMD EPYC)."]}}